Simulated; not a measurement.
{"fragment": "SiH2N(C(CH3)(NCH3))(CH3)", "formula": "SiC4H11N2", "face": "ScSi(010)", "about": "Part of a network of reactions for the thermal atomic layer deposition of ScSi on itself. The slab was cut from the crystal at rev-vdW-DF2's lattice (a = 3.975, b = 9.870, c = 3.658 Å), and is 7.6 Å thick, with its lowest 50% of atoms held and Sc and Si outermost. In rev-vdW-DF2 it had the lowest surface energy of 26 endings of 9 low-index faces that aren't polar, each in its smallest cell, at chemical potentials midway between those of the film's equilibria with its two neighbouring solids. In rev-vdW-DF2's tests of this slab with Cl, CO and an adatom, a finer k-mesh than the energies' moved an energy of adsorption by up to 0.01 eV (0.6%), a wider cell (where the site was the same) by 0.007 eV (0.3%), and more held layers by 0.02 eV (1.1%), where the percentages are of those energies' mean size. Its low work function can bring the program's warning of density in the vacuum, but 7.5 Å more vacuum moved the energies of HN(CH₃)₂, CH₃ and Br by at most 0.001 eV (0.1% of their binding).", "method": "Plane-wave PAW DFT. rev-vdW-DF2 made the structures and vibrations, from starts that learned potentials proposed, and r²SCAN+rVV10, optB88-vdW and RPBE are single points on those structures. optB88-vdW is close kin to rev-vdW-DF2, so their agreement shows little, and RPBE has no dispersion, so it binds large fragments too weakly. A star marks what is adsorbed. Each fragment is alone in its cell on a clean face, where a film that grows is crowded and rough. Energies are electronic, with no zero-point energy unless they say so. The slab is Sc32Si32, with its lowest 32 atoms held, in a cell of 1.16 nm² by 25 Å, with a dipole correction. Its k-mesh is 2×2 shifted for structures and 3×3 for energies, which are extrapolated from a Gaussian smearing of 0.2 eV. Each energy had a search for lower electronic states. rev-vdW-DF2's also tested for a magnet, and the other methods have spin only where it found one. Free molecules and solids were relaxed in rev-vdW-DF2 too, in cells and meshes of their own, and each method has one cutoff for them and the slab. Atoms count as bonded within 1.22 times the sum of their covalent radii plus 0.1 Å, and hollows of different stacking aren't told apart. Wavenumbers are with the slab held still, so by the reduced mass the stretch of a bond to one of its atoms is too low, by up to about half where that atom is much the lighter.", "search": "The learned potential PET-MAD relaxed 112 starts, which were made by docking it at random sites. It then tried 96 changes to the lowest. Another learned potential relaxed 144 more starts. DFT relaxed 5 of the proposed structures.", "known_errors": ["Against 9 binding energies of H, O and small molecules on Ru, Rh and Ir, derived from measurements, the mean absolute error was 0.33 eV (29% of the mean size) in rev-vdW-DF2, 0.49 (43%) in r²SCAN+rVV10, 0.33 (29%) in optB88-vdW and 0.29 (25%) in RPBE. In rev-vdW-DF2, all of them were too strong. RPBE's error is mostly that of NH₃ and two alkanes, which it binds too weakly or not at all. In rev-vdW-DF2, 7 differences between them of over 0.2 eV (0.61 on average) were 25% off, and 100% had the right sign. So rev-vdW-DF2 missed our pass mark (0.2 eV and 25%, with differences under 50% off and 85% right in sign). Trends between faces are barely tested. No measured case had a halogen, a precursor or a large ligand, or was on Mo or a compound.", "A random 75 early fragments were searched again, about three times as hard and from another seed. In rev-vdW-DF2 that found a state over 0.1 eV lower (3% of a mean formation energy) in 6 of them, by at most 0.8 eV. The larger ones among them had had about 50 to 65 starts on PET-MAD, where later ones have 112."], "first_starts_that_became_something_else_on_PET-MAD": {"SiH2C(CH3)(NCH3)2*": 3, "SiHN(C(CH3)(NCH3))(CH3)* + H*": 2, "cyclo[C(CH3)(NCH3)N(CH3)SiH2]*": 2, "[CH3][N]1[SiH2]2[N]([CH3])[C]12[CH3]*": 1, "others": 1}, "formation_energy_eV": {"reaction": "4 CH4(g) + 2 NH3(g) + SiH4(g) → SiH2N(C(CH3)(NCH3))(CH3)* + 7.5 H2(g)", "rev-vdW-DF2": 2.12, "r²SCAN+rVV10": 2.69, "optB88-vdW": 1.93, "RPBE": 4.44, "range": "2.51 eV, 90% of their mean size (0.76 eV without RPBE)", "signs": "agree"}, "in_rev-vdW-DF2": {"bonded": "N to 1 Sc (×2); Si to 2 Sc and 1 Si; H to 1 Sc", "bonds_to_the_slab_Å": {"N5–Sc(s)": [2.25], "N11–Sc(s)": [2.44], "Si16–Sc(s)": [2.73, 3.14], "Si16–Si(s)": [2.85], "H18–Sc(s)": [2.22]}, "own_bonds_Å": {"C1–N5": 1.46, "N5–C6": 1.3, "C6–C7": 1.51, "C6–N11": 1.4, "N11–C12": 1.48, "N11–Si16": 2.0, "Si16–H17": 1.54, "Si16–H18": 1.58}, "bader_charge_e": -0.99, "bader_charges_e": {"C1": 0.31, "N5": -1.2, "C6": 0.97, "C7": 0.01, "N11": -1.31, "C12": 0.25, "Si16": 1.26}, "work_function_eV": {"clean": 2.93, "with_it": 2.61}, "d_band_centre_of_the_bonded_atoms_when_clean_eV": 1.38, "largest_move_of_a_slab_atom_Å": 0.21, "wavenumbers_cm-1": "51 74 89 94 103 118 142 165 193 220 238 274 289 302 379 403 490 508 543 589 600 778 816 941 991 1013 1032 1066 1087 1097 1109 1138 1270 1346 1381 1396 1400 1415 1431 1437 1448 1485 1543 1648 1864 2839 2892 2908 2939 2955 2962 2982 3005 3068", "poses_and_their_eV_above_it_on_the_structures_mesh": [["N to 1 Sc (×2); Si to 2 Sc and 1 Si; H to 1 Sc", 0.0], ["N to 1 Sc; Si to 2 Sc; H to 1 Sc", 0.04], ["N to 1 Sc (×2); C to 2 Sc; Si to 2 Sc and 1 Si; H to 1 Sc", 0.06], ["N to 1 Sc (×2); C to 2 Sc; Si to 3 Sc and 1 Si; H to 1 Sc", 0.14], ["N to 1 Sc (×2); C to 2 Sc; Si to 2 Sc and 1 Si; H to 1 Sc", 0.21]], "structure_Å": "C1 0.00 0.00 3.06; H2 -0.51 0.76 3.66; H3 -0.74 -0.39 2.34; H4 0.31 -0.83 3.71; N5 1.14 0.55 2.31; C6 2.06 1.17 2.98; C7 1.95 1.41 4.46; H8 1.23 2.22 4.67; H9 2.91 1.68 4.91; H10 1.57 0.51 4.96; N11 3.22 1.59 2.29; C12 3.99 2.66 2.96; H13 4.59 2.30 3.81; H14 3.33 3.48 3.29; H15 4.72 3.07 2.23; Si16 4.44 0.03 2.08; H17 4.58 -0.07 3.61; H18 3.46 -1.22 2.00; Sc(s) 0.90 0.23 0.10; Sc(s) 3.33 2.78 0.16; Si(s) 3.55 0.21 -0.63; Sc(s) 6.23 0.23 0.03; Sc(s) 3.79 -2.36 0.13"}, "run_times": ["a search for a fragment's poses with the learned potential PET-MAD (82 atoms): 496 s on 16 vCPUs (Intel Xeon).", "relaxations with a learned potential, and not DFT (82 atoms): 16 s on one shared H100.", "rev-vdW-DF2 relaxation of a slab, 6 runs (64 to 82 atoms): 66 to 912 s each on 16 vCPUs (AMD EPYC, Intel Xeon).", "rev-vdW-DF2 single point on a slab, with a search for lower electronic states, 4 runs (64 to 82 atoms): 26 to 757 s each on 16 vCPUs (AMD EPYC, Intel Xeon).", "r²SCAN+rVV10 single point on a slab, with a search for lower electronic states, 2 runs (64 to 82 atoms): 99 to 150 s each on 16 vCPUs (AMD EPYC, Intel Xeon).", "optB88-vdW single point on a slab, with a search for lower electronic states, 2 runs (64 to 82 atoms): 34 to 103 s each on 16 vCPUs (AMD EPYC).", "RPBE single point on a slab, with a search for lower electronic states, 2 runs (64 to 82 atoms): 48 to 66 s each on 16 vCPUs (Intel Xeon).", "rev-vdW-DF2 force constants of an adsorbate by finite differences in the DFT code, 3 runs (82 atoms): 505 to 1,445 s each on 16 vCPUs (AMD EPYC, Intel Xeon)."]}